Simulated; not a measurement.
{"formula": "MgRuIrSb", "space_group": "F-43m", "property": "Mössbauer parameters", "of": {"nucleus": "99Ru"}, "method": {"name": "r²SCAN", "program": "dft", "known_error": "In our tests its isomer shifts missed 11 measured ones by 0.06 mm/s on average, of a range of 1.9."}, "notes": ["The parameters are for atoms at rest. Velocities are for the γ ray of 89.4 keV.", "The isomer shift is against Ru metal, from the density at the nucleus by a straight line that is fitted to the measured shifts of 11 sites. Four of those are complex ions, which we calculated in salts of our own choice.", "The values leave out spin–orbit coupling."], "values": {"sites": {"Ru": {"isomer_shift_mm_per_s": -0.79, "quadrupole_coupling_mm_per_s": 0}}}, "structure": {"cell": {"a": 6.285}, "sites": [["Mg", "4a", 0, 0, 0], ["Ru", "4c", 0.25, 0.25, 0.25], ["Ir", "4d", 0.75, 0.75, 0.75], ["Sb", "4b", 0.5, 0.5, 0.5]], "relaxed_in": "r²SCAN", "starting_structure": "a calculated one from the Alexandria database"}, "ground_state": {"method": "r²SCAN", "program": "dft", "energy_above_hull_meV_per_atom": 86, "magnetic_order": "none"}, "notes_on_the_results": {"notes": ["By Löwdin's projections, Ru's d orbitals hold 7.86 electrons. These counts move charge from anions to cations, so they compare only between sites with like neighbours, and to about 0.03 electron."]}, "run_times": {"this_property": ["r²SCAN single point with electric field gradients, 2 runs (4 atoms): 18 s (19×19×19 k-mesh) and 35 s (25×25×25 k-mesh) on 4 vCPUs (AMD EPYC).", "r²SCAN single point (4 atoms, 15×15×15 k-mesh): 13 s on 4 vCPUs (AMD EPYC).", "Together these used 4.4 vCPU-minutes."]}}